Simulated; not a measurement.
{"formula": "Ba3Pa2O5N2", "space_group": "I4/mmm", "property": "spin–orbit splittings at the band edges", "method": {"name": "r²SCAN with spin–orbit coupling", "program": "dft", "known_error": "In our tests on 11 semiconductors with no atom heavier than tellurium, r²SCAN's split-off energies were typically 5% under the measured ones (in Carrier and Wei, arXiv:cond-mat/0403409), while its gaps are usually too narrow, and its spin splittings have had only one test against measurement (Sakano et al., arXiv:1205.3005)."}, "notes": ["The bands, and so the gap, were made self-consistent with spin–orbit coupling, with no atom moved.", "The crystal has an inversion, which with time reversal keeps every level twofold, so no band's spins are split.", "Coordinates of k are in the reciprocal axes of the conventional cell.", "The remaining notes are on the crystal's structure and ground state.", "Few compounds of Pa have been made, so a missing competing phase is likelier than usual.", "Where empty 5f levels set the gap, that in r²SCAN can be far narrower than a hybrid functional's, and we haven't tested it against measurement.", "With spin–orbit coupling a gap in r²SCAN is usually too narrow, so it needn't be nearer the real one than the gap without."], "values": {"r²SCAN_gap_without_the_coupling_eV": 2.44, "r²SCAN_gap_with_the_coupling_eV": 2.17, "valence_top_at": "zone-boundary point k = (0, 0, 1)", "conduction_bottom_at": "zone-boundary point k = (0, 0, 1)", "valence_spin_splitting_meV": 0, "valence_spin_splitting_coefficient_α_eV_Å": 0, "conduction_spin_splitting_meV": 0, "conduction_spin_splitting_coefficient_α_eV_Å": 0}, "structure": {"cell": {"a": 4.458, "c": 22.428}, "sites": [["Ba", "2a", 0, 0, 0], ["Ba", "4e", 0, 0, 0.1909], ["Pa", "4e", 0, 0, 0.4006], ["O", "2b", 0, 0, 0.5], ["O", "8g", 0, 0.5, 0.0905], ["N", "4e", 0, 0, 0.3087]], "relaxed_in": "r²SCAN", "starting_structure": "a calculated one from the Alexandria database"}, "ground_state": {"method": "r²SCAN", "program": "dft", "energy_above_hull_meV_per_atom": 56, "magnetic_order": "none"}, "notes_on_the_results": {"notes": ["Without the coupling, the conduction edge at Γ has three levels within 192 meV. With it, the second pair of levels there lies 207 meV higher than the first, and the third 245 meV higher. The closest fit to one threefold level has a split-off energy of 141 meV. That doesn't count as a value, since they may be unrelated f levels of Pa.", "Without the coupling, the valence edge isn't a threefold level that lies clear of the other bands, so it gets no split-off energy."]}, "run_times": {"this_property": ["r²SCAN+SOC single point with band energies (12 atoms, 49 k-points, with a search for the band edges over many further k-points): 12 s on 16 vCPUs (Intel Xeon)."]}}